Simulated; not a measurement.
{"formula": "MgRh2Zn2", "space_group": "P4/mbm", "property": "orbital make-up of the electronic states", "method": {"name": "r²SCAN, with Löwdin's projections of the states", "program": "our DFT code", "known_error": "In our tests on 61 crystals, our DFT code and VASP agreed within 0.05 eV on a centre and 1 point on a share nine times in ten, but another choice of orbitals often changes a share by 10 to 60% of itself, and typically moves a centre by 0.1 eV, or by 0.3 for an early metal's d and 0.7 for a metal's p."}, "notes": ["Our DFT code projects the states on free atoms' orbitals, made orthogonal by Löwdin's method, and our own script averages over energy, so counts and shares are approximate.", "A shell's centre is the mean energy of the middle 80% of its filled states, over all its element's atoms, and its marks are the means around their 10% and 90% points. Its count includes its share of the bonds, so a formally empty shell has one too.", "In our tests against measurement (in arXiv:1505.05245 and arXiv:2007.11150), r²SCAN put the d states of Zn and Cd 1.6 to 3.2 eV too high.", "Energies are from the Fermi level, and states are counted down to −12 eV, or −17 for Zn 3d. A shell may have gaps between its marks, so its centre is a mean and needn't be a level. Weight in a distant band can pull a mark far out, and the centre too.", "Densities of states are of both spins, and are converged to about 5%, except beside narrow peaks and in dips. Those at the Fermi level are averaged over about 0.1 eV, so beside a steep edge they take in its tail."], "caution": "Some of these results are doubtful; see the notes after them.", "values": {"filled_shells": {"Rh 4d": {"electrons_per_atom": 8.9, "centre_eV": -2.06, "lower_mark_eV": -4.4, "upper_mark_eV": -0.8}, "Zn 3d": {"electrons_per_atom": 10.0, "centre_eV": -7.07, "lower_mark_eV": -7.5, "upper_mark_eV": -6.4}}, "states_at_the_fermi_level_per_eV_per_atom": 0.3, "mean_states_per_eV_per_atom_in_ranges_from_the_fermi_level": {"−1.5 to 0 eV": 0.99, "−0.3 to 0 eV": 0.3, "0 to 0.3 eV": 0.32, "0 to 1.5 eV": 0.34}, "shares_at_the_fermi_level_percent": {"Rh 4d": 50, "Zn 3d": 1, "the rest": 49}, "states_at_the_fermi_level_per_eV_per_atom_of_its_element": {"Rh 4d": 0.37, "Zn 3d": 0.007}}, "structure": {"cell": {"a": 6.891, "c": 3.06}, "sites": [["Mg", "2a", 0, 0, 0], ["Rh", "4h", 0.1678, 0.6678, 0.5], ["Zn", "4g", 0.3709, 0.8709, 0]], "relaxed_in": "r²SCAN", "starting_structure": "a calculated one from the Alexandria database"}, "ground_state": {"method": "r²SCAN", "program": "our DFT code", "energy_above_hull_meV_per_atom": 46, "magnetic_order": "none"}, "notes_on_the_results": {"notes": ["Within 1.5 eV of the Fermi level the density of states, per eV and atom and averaged over about 0.1 eV, is highest (1.64) at −1.05 eV. It stays above half of that from −1.88 to −0.68 eV, which reaches beyond those 1.5 eV. Within 1.5 eV of the Fermi level it is lowest (0.28) at −0.05 eV.", "The rest of the states lies in shells that aren't named, such as most elements' outer s, or in no orbital, as between the atoms. At the Fermi level it is so large that the named shells are a poor description. Most metals' empty p shells aren't projected on, so their neighbours' counts and shares take in part of that weight."]}, "run_times": {"this_property": ["Our DFT code, r²SCAN single point with density of states (10 atoms, 300 k-points, 2,100-point k-mesh for the density of states): 16 s on 16 vCPUs (AMD EPYC)."]}}